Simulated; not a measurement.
{"material": "amorphous Al₅₃La₃₈Zr₉ oxide", "nominal_atomic_percent": {"Al": 20.83, "La": 14.93, "O": 60.71, "Zr": 3.54}, "how_its_cells_were_made": "The learned potential PET-MAD-S 1.6 cooled 6 melts of about 100 atoms (starting temperature 3700 to 4100 K) at 80 to 91 K/ps, with its pressure corrected to DFT's, to 45% of their starting temperature, and then to 300 K in a few ps. VASP, in r²SCAN+rVV10 without spin, then relaxed each glass's atoms and volume at 0 K. Springs kept the hot anions from pairing. So fast a quench leaves more disorder than a real glass has, and the composition may really crystallise or unmix.", "cell": "Number 1 of 6. One cell's values scatter about the glass's.", "atoms_in_the_cell": {"Al": 21, "La": 15, "O": 62, "Zr": 4}, "structure": {"method": "A learned potential's quench, last relaxed in r²SCAN+rVV10 by our DFT code.", "cubic_cell_side_angstrom": 11.187, "positions_angstrom": {"Al": [[5.8, 6.54, 5.47], [1.26, 6.87, 9.49], [8.91, 7.34, 6.05], [9.67, 3.43, 8.01], [10.16, 0.91, 2.41], [7.17, 4.42, 6.4], [1.61, 0.65, 4.22], [8.82, 6.44, 1.6], [2.18, 4.49, 5.45], [2.78, 6.03, 0.35], [5.79, 2.3, 8.7], [0.13, 5.66, 6.99], [8.31, 3.44, 1.43], [1.01, 0.0, 8.74], [10.3, 8.93, 8.45], [8.81, 9.1, 3.29], [0.97, 2.4, 6.79], [7.56, 2.17, 3.88], [7.68, 1.27, 7.35], [3.99, 11.0, 7.79], [1.18, 0.51, 0.84]], "La": [[2.81, 3.01, 2.37], [8.53, 6.31, 9.46], [9.29, 1.08, 10.28], [9.99, 10.75, 5.83], [5.94, 0.4, 1.71], [3.13, 9.25, 10.37], [11.13, 4.3, 0.3], [2.76, 2.72, 9.73], [6.11, 9.83, 5.18], [4.74, 6.2, 8.47], [4.6, 2.26, 5.58], [2.17, 8.4, 6.37], [6.92, 9.61, 9.72], [10.0, 4.16, 4.43], [10.81, 8.74, 0.5]], "O": [[3.15, 1.43, 3.98], [4.96, 7.82, 6.31], [3.61, 4.48, 4.46], [2.53, 3.18, 6.6], [9.93, 6.35, 0.21], [7.61, 0.1, 0.31], [7.62, 3.56, 4.93], [1.03, 1.73, 8.39], [2.33, 10.42, 7.87], [0.55, 8.58, 9.44], [8.63, 8.74, 5.0], [1.86, 5.06, 10.2], [7.08, 1.12, 9.03], [9.11, 4.82, 2.27], [2.77, 7.4, 8.68], [10.21, 6.19, 5.74], [1.02, 3.91, 4.26], [1.47, 2.32, 0.5], [6.49, 7.28, 9.31], [7.15, 9.4, 2.8], [9.29, 1.85, 3.75], [9.3, 1.85, 7.38], [5.39, 9.44, 0.4], [10.65, 0.02, 0.76], [1.76, 5.89, 6.41], [6.53, 2.63, 7.09], [4.27, 1.48, 8.35], [11.06, 6.15, 8.62], [5.48, 5.01, 6.41], [5.2, 3.75, 9.42], [7.52, 6.26, 5.75], [9.19, 8.85, 10.05], [7.03, 2.6, 2.23], [0.79, 1.08, 2.68], [11.16, 8.97, 6.75], [7.2, 6.89, 1.14], [3.77, 7.54, 1.66], [4.63, 9.76, 3.12], [4.45, 2.36, 0.51], [8.94, 7.95, 7.69], [1.79, 0.11, 10.33], [1.81, 10.1, 4.43], [7.53, 4.15, 0.04], [0.63, 1.19, 5.59], [9.55, 7.8, 2.41], [4.76, 4.58, 2.12], [2.18, 5.24, 1.82], [4.49, 11.12, 6.15], [8.38, 4.57, 7.69], [7.7, 10.94, 6.57], [11.04, 3.84, 6.92], [5.51, 6.91, 3.74], [4.79, 9.91, 8.86], [9.69, 2.36, 1.19], [10.48, 10.77, 8.56], [1.68, 7.37, 0.03], [10.02, 3.4, 9.71], [9.79, 10.53, 3.27], [4.38, 5.73, 10.89], [6.33, 0.97, 4.19], [1.97, 10.1, 1.37], [2.56, 7.47, 4.09]], "Zr": [[5.52, 4.13, 0.34], [3.71, 6.03, 3.17], [2.8, 9.14, 2.95], [5.84, 8.12, 1.88]]}}, "density": {"method": "The volume that VASP's r²SCAN+rVV10 gave after the learned potential's quench.", "known_error": "It was 4% from the measured density (root mean square) in 45 oxide glasses and dense films.", "g_per_cm3": 4.75}, "thermal_conductivity": {"method": "Calculated by the harmonic theory of Allen and Feldman, in r²SCAN+rVV10 without spin, by our plane-wave PAW DFT code. That relaxed the cell's atoms again at its volume, to 0.003 eV/Å, and found its force constants by perturbation theory, at 500 eV and Γ. They were interpolated to 4×4×4 wavevectors, with the long-ranged forces of the Born charges. A mode's diffusivity sums its couplings to the others by the heat flux, and we gave that sum's delta function a Gaussian's standard deviation of 1.1 meV, which is four spacings of the lower half of the modes. The modes have Bose–Einstein statistics, and the structure is frozen at every temperature. Anharmonicity, the long free paths of sound waves, any electrons' heat and a film's interfaces are left out.", "known_error": "It usually reads low, and it failed its check on films. For about 55 bulk oxide glasses at room temperature, it gave a median 0.8 of the measured value, and 0.65 to 1.1 for eight in ten. About a quarter of those were measured as diffusivities, which we multiplied by our own heat capacities. For 19 oxide and nitride films the median was 0.8 too, but that range was 0.5 to 1.6, and it predicted the changes between one laboratory's films no better than assuming none. In–Zn and In–Ga–Zn oxides read 0.45 to 0.75, and no oxide of Hf or Zr could be checked. Other temperatures are nearly unchecked, and the cold values can be much lower still, as Si₃N₄'s was at 100 K.", "at_300_k_w_per_m_k": 0.818, "along_x_y_and_z_at_300_k_w_per_m_k": [0.825, 0.824, 0.807], "by_temperature_w_per_m_k": {"100 K": 0.388, "150 K": 0.551, "200 K": 0.671, "250 K": 0.757, "300 K": 0.818, "400 K": 0.897, "500 K": 0.941, "600 K": 0.968}}, "dielectric_response": {"method": "Perturbation theory in r²SCAN+rVV10 by our DFT code, on a shifted 2×2×2 mesh, with the ions' part from the harmonic modes at Γ. One soft mode can dominate that part in a cell.", "known_error": "These weren't themselves checked against measurements. In 356 oxide cells both constants were a median 2% above those of a method in VASP, whose static constant erred by about 25% against measured oxides. That one was 1.6 to 1.8 times too high for five of nine films with much La or Zr, and only 0.4 to 0.6 of the four highest measured constants, those of Nb₂O₅, SrTa₂O₆, LaLuO₃ and a bismuth borate.", "electronic_dielectric_constant": 3.51, "static_dielectric_constant": 15.5, "mean_born_charges_e": {"Al": 2.72, "La": 4.04, "O": -2.18, "Zr": 4.46}}, "run_times": ["r²SCAN+rVV10 relaxation, perturbation theory with a field and Allen–Feldman sums in our DFT code (102 atoms): 518 s on 16 vCPUs (AMD EPYC)."]}